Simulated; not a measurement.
{"formula": "Ni2RhZnC", "space_group": "P4/mmm", "property": "electric field gradients and quadrupole couplings", "method": {"name": "r²SCAN", "program": "our DFT code", "known_error": "In our tests on 74 crystals, 83 quadrupole couplings of various elements lay typically 10% from the measured ones, and within 25% four times in five, though small ones can be far off."}, "notes": ["The gradients are for atoms at rest. Vzz is the tensor's principal value of largest size. A coupling is the size of eQVzz/h, for the isotope's tabulated quadrupole moment Q (Stone, IAEA, INDC(NDS)-0833, 2021).", "The gradient at Ni is less sure than the known error says. In our repeats of gradients over 0.3 × 10²¹ V/m² that passed our other checks, our DFT code's and VASP's sizes differed by over a quarter at 17 of 48 sites of Ni and 12 of 44 of Ir, against 4% of all others."], "caution": "Some of these results are doubtful; see the notes after them.", "structure": {"cell": {"a": 3.76, "c": 3.97}, "sites": [["Ni", "2e", 0, 0.5, 0.5], ["Rh", "1a", 0, 0, 0], ["Zn", "1c", 0.5, 0.5, 0], ["C", "1b", 0, 0, 0.5]], "relaxed_in": "r²SCAN", "starting_structure": "a calculated one from the Alexandria database"}, "values": {"sites": {"Ni": {"Vzz_1e21_V_per_m2": -3.24, "asymmetry": 0.65, "isotope": "61Ni", "quadrupole_coupling_size_MHz": 12.7, "highest_NQR_line_MHz": 6.78}, "Rh": {"Vzz_1e21_V_per_m2": -1.62, "asymmetry": 0.0}, "Zn": {"Vzz_1e21_V_per_m2": 3.16, "asymmetry": 0.0, "Vzz_axis": "along c", "isotope": "67Zn", "quadrupole_coupling_size_MHz": 9.33, "highest_NQR_line_MHz": 2.8}, "C": {"Vzz_1e21_V_per_m2": 0.01}}}, "ground_state": {"method": "r²SCAN", "program": "our DFT code", "energy_above_hull_meV_per_atom": 100, "magnetic_order": "none", "kind_of_order_is_decided_in_this_method": false}, "notes_on_the_results": {"notes": ["At Ni, Rh and C, a coarser mesh of k-points may change the gradient by up to a quarter, or by 0.04 × 10²¹ V/m² where it is small.", "At C the asymmetry comes out as 0.00. Only Vzz is given as a value, and it shows only that the gradient is near zero, since in a metal so small a one may be mostly the k-mesh's noise.", "The remaining notes are on the crystal's structure and ground state.", "The magnetic order is undecided, since the lowest states are too close to rank with confidence."]}, "run_times": {"this_property": ["Our DFT code, r²SCAN single point with electric field gradients, 2 runs (5 atoms): 18 s (3,168 k-points) and 31 s (6,776 k-points) on 4 vCPUs (AMD EPYC)."]}}